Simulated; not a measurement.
{"formula": "Ba3Pt2Sn4", "space_group": "C2/m", "property": "optical response and colour of a metal", "method": {"name": "r²SCAN", "program": "dft", "known_error": "In our tests on 21 metals, its reflectance near 633 nm missed the measured one by 4 percentage points in the median, but by 19 to 28 in copper, TiN and AuAl₂, and in an earlier test by 38 in VN."}, "notes": ["The spectrum is that of independent particles, without local fields or spin–orbit coupling. The free electrons' damping isn't calculated, but taken as 0.1 eV. The transitions between bands are smeared by 0.1 eV, and their lifetimes, which would smooth peaks and dips, are left out.", "A reflectance is a flat surface's at normal incidence, and the colour is that of its mirror reflection in daylight. They and ε are means over polarisations. The film is free-standing and has that mean ε, and the sunlight is AM1.5G. The sphere is far smaller than the wavelength, and a value for a range is a mean over photon energy.", "The lowest plasmon is taken as the first energy at which ε₁ rises through zero with an ε₂ under 2, or under 5 if that zero is sharp. The strongest peak of energy loss can lie far higher. Over 8 eV ε₁ often grazes zero, so the plasmon can be many eV wide, and another zero could have counted. Its energy hasn't been tested against measurement."], "values": {"unscreened_plasma_energy_of_free_electrons_eV": 2.74, "least_unscreened_plasma_energy_over_polarisations_eV": 1.79, "polarisation_of_plasmon_and_onset": "in the direction in which the crystal conducts best", "lowest_plasmon_eV": 10.64, "interband_onset_eV": null, "reflectance_percent": {"450 nm": 44, "550 nm": 43, "633 nm": 45, "650 nm": 45}, "permittivity_at_633_nm": {"ε1": 1.9, "ε2": 13}, "interband_ε2": {"0.5 eV": 37, "0.75 eV": 32, "1 eV": 28, "1.25 eV": 18, "1.5 eV": 14, "2 eV": 13, "3 eV": 10, "5 eV": 6.2}, "colour_CIELAB": {"L*": 72, "a*": 1, "b*": -1, "C*": 1}, "sunlight_absorbed_by_an_opaque_piece_percent": 51, "daylight_through_a_10_nm_film_percent": 34, "width_of_hyperbolic_range_eV": 0.0, "absorption_of_a_small_sphere_in_water_um2_per_um3": {"400 to 700 nm": 18, "700 to 1350 nm": 7.2}, "mean_interband_ε2_from_800_to_2500_nm": 25}, "structure": {"cell": {"a": 12.566, "b": 4.759, "c": 9.801, "beta": 108.27}, "sites": [["Ba", "2a", 0, 0, 0], ["Ba", "4i", 0.4005, 0, 0.3153], ["Pt", "4i", 0.3168, 0, 0.6787], ["Sn", "4i", 0.1469, 0, 0.4226], ["Sn", "4i", 0.2809, 0, 0.9292]], "relaxed_in": "r²SCAN", "starting_structure": "a calculated one from the Alexandria database"}, "ground_state": {"method": "r²SCAN", "program": "dft", "energy_above_hull_meV_per_atom": 45, "magnetic_order": "none"}, "notes_on_the_results": {"notes": ["The free electrons' plasma energy is 2.74 eV (3.5 along b, 2.7 at 12° from c and 1.8 at 31° from a). The plasmon is given for light polarised in the direction in which the crystal conducts best. That polarisation's ε₁ first rises through zero at 0.79 eV, but with an ε₂ of 29 that is too damped to count as a plasmon. The lowest zero that is sharp, or has little loss, is the plasmon at 10.64 eV.", "For light polarised in the direction in which the crystal conducts best, the ε₂ of the transitions between bands is already over 1 at 0.3 eV, the lowest energy that is looked at, so no onset is given. A clear window, in which it stays under 1 just above the plasmon, is looked for only where the plasmon lies under 5 eV.", "At 633 nm, by axis, ε is −0.67 + 14i at 21° from c, −0.49 + 16i along b and 7.0 + 9.5i at 40° from a. Depending on the polarisation, the reflectance runs from 35 to 51%, a contrast of 16 points.", "The absorption of a small sphere of it in water has no strong, clear peak between 0.5 and 5 eV, but rises to 73 μm² per μm³ by 5 eV. The sphere's plasmon needs ε₁ near −3.5 and a small ε₂.", "From 2.38 eV to 5.09 eV, ε₁ is negative for one polarisation and positive for another, and that is the widest of several such stretches. But to count as hyperbolic it has to be larger in size than ε₂ in both, and no such range is 0.05 eV wide. Within that stretch it comes nearest at 4.36 eV, where ε is −2.8 + 6.8i at 3° from c and 2.6 + 7.1i nearly perpendicular to the bc plane."]}, "run_times": {"this_property": ["r²SCAN single point with independent-particle optics (9 atoms, 240 k-points, 162 bands, k·p interpolation between the k-points): 62 s on 16 vCPUs (AMD EPYC)."]}}